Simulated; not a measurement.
{"series": "A molecule parts over two of the surface's atoms (the etchant: HBr; the proton's relay: none; the atoms to which its halves are drawn: a cation and O)", "what_changes": "the surface and its site", "about": "These values are gathered from the members' own records, and the series may have further members that aren't given here. A pair of members is compared in the methods that have both. The methods disagree on it if two put it in opposite orders, each by more than any stated margin, and it's otherwise too close to tell if one is within that margin. Signs are counted likewise. A percentage is null where the mean size is within the margin. Agreement between methods doesn't show that they're right.", "quantities": [{"quantity": "the barrier from the lowest earlier minimum on the surface to the saddle, in eV", "methods_and_checks": ["Plane-wave PAW DFT on slabs in VASP 6.6.1, with no zero-point terms. A learned potential proposed the structures, r²SCAN+rVV10 converged them, and any other method is a single point on those. This sort of step hasn't been checked against measurements. Where 17 saddles from the same search were set against experiments, mostly for small molecules on silicon and metals, r²SCAN+rVV10's energy from the gas was off by 0.38 eV on average (70% of their mean size), and too low in 16. These checks, and any counts of repeated searches, are from calculations in our DFT code, another code. The quickest 26 of 28 steps that were searched afresh in both codes had the same sort of outcome, though in one a search found only a part of the path. Their r²SCAN+rVV10 barriers and other energies differed by a mean 0.018 eV (under 2%), and by at most 0.05 eV but for two reaction energies (0.13 and 0.28 eV), whose searches probably found different products. The other 2 weren't compared. RPBE has no dispersion term, so can put a state that dispersion binds, as it does a large adsorbed molecule, far too high. The methods' agreement is therefore also counted without it."], "members": [{"member": "amorphous Al₂O₃ with 7.2 F per nm²; Al and O", "note": "Its own record lists a doubt. Its path also pulls a cation from its site. Its path leads to Br (on 1 Al) + H (on 1 O), in a form 0.67 eV above the lowest product found in r²SCAN+rVV10. The barrier to that one wasn't calculated.", "r²SCAN+rVV10": 0.38, "HSE06-D3(BJ)": 0.42, "rev-vdW-DF2": 0.38, "RPBE": 0.45}, {"member": "amorphous Ta₂O₅ with 4.7 OH per nm²; Ta and O", "note": "A path with no barrier was found."}, {"member": "bare Cu₂O(111); Cu and O", "note": "A path with no barrier was found."}, {"member": "bare amorphous Al₂O₃; Al and O", "note": "A path with no barrier was found."}, {"member": "bare bixbyite Y₂O₃(111); Y and O", "note": "A path with no barrier was found."}, {"member": "bare monoclinic ZrO₂(001); Zr and O", "note": "A path with no barrier was found."}, {"member": "bare rutile GeO₂(110); Ge and O", "note": "A path with no barrier was found."}, {"member": "bare rutile SnO₂(110); Sn and O", "note": "A path with no barrier was found."}, {"member": "bare wurtzite ZnO(10-10); Zn and O", "note": "A path with no barrier was found."}, {"member": "bare α-Al₂O₃(1-102); Al and O", "note": "A path with no barrier was found."}, {"member": "bare β-Ga₂O₃(010); Ga and O", "note": "A path with no barrier was found."}, {"member": "fluorinated bixbyite In₂O₃(111), with 3.4 bridging F per nm²; In and O", "note": "A path with no barrier was found."}, {"member": "fluorinated bixbyite Y₂O₃(111), with 3.1 bridging F per nm²; Y and O", "note": "A path with no barrier was found."}, {"member": "fluorinated monoclinic ZrO₂(-111), with 18.0 F per nm²; Zr and O", "note": "Its own record lists a doubt. Its path starts after some of the surface's atoms have changed their bonds, whose barrier wasn't calculated.", "r²SCAN+rVV10": 0.91, "HSE06-D3(BJ)": 1.04, "rev-vdW-DF2": 0.94, "RPBE": 1.14}, {"member": "fluorinated monoclinic ZrO₂(001), with 7.5 bridging F per nm²; Zr and O", "note": "A path with no barrier was found."}, {"member": "fluorinated wurtzite ZnO(10-10), with 11.9 F per nm²; Zn and O", "note": "A path with no barrier was found."}, {"member": "fluorinated β-Ga₂O₃(010), with 2.9 terminal F and 8.7 bridging F per nm²; Ga and O", "note": "Its own record lists a doubt. It counts from an adsorbed form off the path, in which the gas lies 5.2 Å from the nearest of the surface's reacting atoms, and 0.48 eV of it in r²SCAN+rVV10 is only the rise from there to the path's start.", "r²SCAN+rVV10": 0.79, "HSE06-D3(BJ)": 0.85, "rev-vdW-DF2": 0.76, "RPBE": 0.93}, {"member": "hydroxylated bixbyite In₂O₃(111), with 3.4 bridging OH per nm²; In and O", "note": "A path with no barrier was found."}, {"member": "hydroxylated hexagonal La₂O₃(0001), with 10.0 OH per nm²; La and O", "note": "A path with no barrier was found."}, {"member": "hydroxylated monoclinic ZrO₂(-111), with 2.3 terminal OH, 2.3 bridging OH and 2.3 H₂O per nm²; Zr and O", "r²SCAN+rVV10": 0.07, "HSE06-D3(BJ)": 0.08, "rev-vdW-DF2": 0.09, "RPBE": 0.11}, {"member": "hydroxylated monoclinic ZrO₂(-111), with 4.5 bridging OH per nm²; Zr and O", "note": "A path with no barrier was found."}, {"member": "hydroxylated monoclinic ZrO₂(001), with 7.5 bridging OH per nm²; Zr and O", "note": "A path with no barrier was found."}, {"member": "hydroxylated α-Al₂O₃(1-102), with 4.1 terminal OH and 4.1 bridging OH per nm²; Al and O", "note": "A path with no barrier was found."}, {"member": "hydroxylated β-Ga₂O₃(010), with 5.8 terminal OH and 5.8 bridging OH per nm²; Ga and O", "note": "A path with no barrier was found."}], "agreement": {"margin": 0.03, "all methods but RPBE": {"on_each_member's_sign": {"agree": 4, "disagree": 0}, "on_each_pair's_order": {"agree": 6, "disagree": 0}}, "all methods": {"on_each_member's_sign": {"agree": 4, "disagree": 0}, "on_each_pair's_order": {"agree": 6, "disagree": 0}}, "HSE06-D3(BJ) against r²SCAN+rVV10": {"on_each_member's_sign": {"agree": 4, "disagree": 0}, "on_each_pair's_order": {"agree": 6, "disagree": 0}, "mean_difference": 0.06, "mean_absolute_difference_as_percent_of_the_mean_size": 11.2, "mean_absolute_difference_in_changes_between_members_as_percent_of_their_mean_size": 13.0}, "rev-vdW-DF2 against r²SCAN+rVV10": {"on_each_member's_sign": {"agree": 4, "disagree": 0}, "on_each_pair's_order": {"agree": 6, "disagree": 0}, "mean_difference": 0.005, "mean_absolute_difference_as_percent_of_the_mean_size": 3.7, "mean_absolute_difference_in_changes_between_members_as_percent_of_their_mean_size": 6.8}, "RPBE against r²SCAN+rVV10": {"on_each_member's_sign": {"agree": 4, "disagree": 0}, "on_each_pair's_order": {"agree": 6, "disagree": 0}, "mean_difference": 0.12, "mean_absolute_difference_as_percent_of_the_mean_size": 22.3, "mean_absolute_difference_in_changes_between_members_as_percent_of_their_mean_size": 21.8}}}, {"quantity": "the largest rise on the whole way from the reactants to the products, any desorption included, in eV", "methods_and_checks": ["Plane-wave PAW DFT on slabs in VASP 6.6.1, with no zero-point terms. A learned potential proposed the structures, r²SCAN+rVV10 converged them, and any other method is a single point on those. This sort of step hasn't been checked against measurements. Where 17 saddles from the same search were set against experiments, mostly for small molecules on silicon and metals, r²SCAN+rVV10's energy from the gas was off by 0.38 eV on average (70% of their mean size), and too low in 16. These checks, and any counts of repeated searches, are from calculations in our DFT code, another code. The quickest 26 of 28 steps that were searched afresh in both codes had the same sort of outcome, though in one a search found only a part of the path. Their r²SCAN+rVV10 barriers and other energies differed by a mean 0.018 eV (under 2%), and by at most 0.05 eV but for two reaction energies (0.13 and 0.28 eV), whose searches probably found different products. The other 2 weren't compared. RPBE has no dispersion term, so can put a state that dispersion binds, as it does a large adsorbed molecule, far too high. The methods' agreement is therefore also counted without it."], "members": [{"member": "amorphous Al₂O₃ with 7.2 F per nm²; Al and O", "note": "Its own record lists a doubt. Its path also pulls a cation from its site. Its path leads to Br (on 1 Al) + H (on 1 O), in a form 0.67 eV above the lowest product found in r²SCAN+rVV10. The barrier to that one wasn't calculated.", "r²SCAN+rVV10": 0.38, "HSE06-D3(BJ)": 0.42, "rev-vdW-DF2": 0.38, "RPBE": 0.45}, {"member": "amorphous Ta₂O₅ with 4.7 OH per nm²; Ta and O", "note": "A path with no barrier was found. The rise from the adsorbed complex is unknown."}, {"member": "bare Cu₂O(111); Cu and O", "note": "No saddle was found. Its own record lists a doubt.", "r²SCAN+rVV10": 0.0}, {"member": "bare amorphous Al₂O₃; Al and O", "note": "A path with no barrier was found. The rise from the adsorbed complex is unknown."}, {"member": "bare bixbyite Y₂O₃(111); Y and O", "note": "No saddle was found.", "r²SCAN+rVV10": 0.0}, {"member": "bare monoclinic ZrO₂(001); Zr and O", "note": "No saddle was found.", "r²SCAN+rVV10": 0.0}, {"member": "bare rutile GeO₂(110); Ge and O", "note": "No saddle was found. Its own record lists a doubt.", "r²SCAN+rVV10": 0.0}, {"member": "bare rutile SnO₂(110); Sn and O", "note": "No saddle was found. Its own record lists a doubt.", "r²SCAN+rVV10": 0.0}, {"member": "bare wurtzite ZnO(10-10); Zn and O", "note": "No saddle was found.", "r²SCAN+rVV10": 0.0}, {"member": "bare α-Al₂O₃(1-102); Al and O", "note": "No saddle was found.", "r²SCAN+rVV10": 0.0}, {"member": "bare β-Ga₂O₃(010); Ga and O", "note": "No saddle was found.", "r²SCAN+rVV10": 0.0}, {"member": "fluorinated bixbyite In₂O₃(111), with 3.4 bridging F per nm²; In and O", "note": "No saddle was found.", "r²SCAN+rVV10": 0.0}, {"member": "fluorinated bixbyite Y₂O₃(111), with 3.1 bridging F per nm²; Y and O", "note": "No saddle was found.", "r²SCAN+rVV10": 0.0}, {"member": "fluorinated monoclinic ZrO₂(-111), with 18.0 F per nm²; Zr and O", "note": "Its own record lists a doubt. Its path starts after some of the surface's atoms have changed their bonds, whose barrier wasn't calculated.", "r²SCAN+rVV10": 0.91, "HSE06-D3(BJ)": 1.04, "rev-vdW-DF2": 0.94, "RPBE": 1.46}, {"member": "fluorinated monoclinic ZrO₂(001), with 7.5 bridging F per nm²; Zr and O", "note": "No saddle was found.", "r²SCAN+rVV10": 0.0}, {"member": "fluorinated wurtzite ZnO(10-10), with 11.9 F per nm²; Zn and O", "note": "A path with no barrier was found. The rise from the adsorbed complex is unknown."}, {"member": "fluorinated β-Ga₂O₃(010), with 2.9 terminal F and 8.7 bridging F per nm²; Ga and O", "note": "Its own record lists a doubt. It counts from an adsorbed form off the path, in which the gas lies 5.2 Å from the nearest of the surface's reacting atoms, and 0.48 eV of it in r²SCAN+rVV10 is only the rise from there to the path's start.", "r²SCAN+rVV10": 0.79, "HSE06-D3(BJ)": 0.85, "rev-vdW-DF2": 0.76, "RPBE": 0.93}, {"member": "hydroxylated bixbyite In₂O₃(111), with 3.4 bridging OH per nm²; In and O", "note": "No saddle was found.", "r²SCAN+rVV10": 0.0}, {"member": "hydroxylated hexagonal La₂O₃(0001), with 10.0 OH per nm²; La and O", "note": "No saddle was found. Its own record lists a doubt.", "r²SCAN+rVV10": 0.0}, {"member": "hydroxylated monoclinic ZrO₂(-111), with 2.3 terminal OH, 2.3 bridging OH and 2.3 H₂O per nm²; Zr and O", "r²SCAN+rVV10": 0.07, "HSE06-D3(BJ)": 0.08, "rev-vdW-DF2": 0.09, "RPBE": 0.25}, {"member": "hydroxylated monoclinic ZrO₂(-111), with 4.5 bridging OH per nm²; Zr and O", "note": "No saddle was found. Its own record lists a doubt.", "r²SCAN+rVV10": 0.0}, {"member": "hydroxylated monoclinic ZrO₂(001), with 7.5 bridging OH per nm²; Zr and O", "note": "No saddle was found.", "r²SCAN+rVV10": 0.0}, {"member": "hydroxylated α-Al₂O₃(1-102), with 4.1 terminal OH and 4.1 bridging OH per nm²; Al and O", "note": "No saddle was found.", "r²SCAN+rVV10": 0.0}, {"member": "hydroxylated β-Ga₂O₃(010), with 5.8 terminal OH and 5.8 bridging OH per nm²; Ga and O", "note": "A path with no barrier was found. The rise from the adsorbed complex is unknown."}], "agreement": {"margin": 0.03, "all methods but RPBE": {"on_each_member's_sign": {"agree": 4, "disagree": 0}, "on_each_pair's_order": {"agree": 6, "disagree": 0}}, "all methods": {"on_each_member's_sign": {"agree": 4, "disagree": 0}, "on_each_pair's_order": {"agree": 6, "disagree": 0}}, "HSE06-D3(BJ) against r²SCAN+rVV10": {"on_each_member's_sign": {"agree": 4, "disagree": 0}, "on_each_pair's_order": {"agree": 6, "disagree": 0}, "mean_difference": 0.06, "mean_absolute_difference_as_percent_of_the_mean_size": 11.2, "mean_absolute_difference_in_changes_between_members_as_percent_of_their_mean_size": 13.0}, "rev-vdW-DF2 against r²SCAN+rVV10": {"on_each_member's_sign": {"agree": 4, "disagree": 0}, "on_each_pair's_order": {"agree": 6, "disagree": 0}, "mean_difference": 0.005, "mean_absolute_difference_as_percent_of_the_mean_size": 3.7, "mean_absolute_difference_in_changes_between_members_as_percent_of_their_mean_size": 6.8}, "RPBE against r²SCAN+rVV10": {"on_each_member's_sign": {"agree": 4, "disagree": 0}, "on_each_pair's_order": {"agree": 6, "disagree": 0}, "mean_difference": 0.235, "mean_absolute_difference_as_percent_of_the_mean_size": 43.7, "mean_absolute_difference_in_changes_between_members_as_percent_of_their_mean_size": 50.5}}}, {"quantity": "the saddle's energy from the gas, in eV", "methods_and_checks": ["Plane-wave PAW DFT on slabs in VASP 6.6.1, with no zero-point terms. A learned potential proposed the structures, r²SCAN+rVV10 converged them, and any other method is a single point on those. This sort of step hasn't been checked against measurements. Where 17 saddles from the same search were set against experiments, mostly for small molecules on silicon and metals, r²SCAN+rVV10's energy from the gas was off by 0.38 eV on average (70% of their mean size), and too low in 16. These checks, and any counts of repeated searches, are from calculations in our DFT code, another code. The quickest 26 of 28 steps that were searched afresh in both codes had the same sort of outcome, though in one a search found only a part of the path. Their r²SCAN+rVV10 barriers and other energies differed by a mean 0.018 eV (under 2%), and by at most 0.05 eV but for two reaction energies (0.13 and 0.28 eV), whose searches probably found different products. The other 2 weren't compared. RPBE has no dispersion term, so can put a state that dispersion binds, as it does a large adsorbed molecule, far too high. The methods' agreement is therefore also counted without it."], "members": [{"member": "amorphous Al₂O₃ with 7.2 F per nm²; Al and O", "note": "Its own record lists a doubt. Its path also pulls a cation from its site. Its path leads to Br (on 1 Al) + H (on 1 O), in a form 0.67 eV above the lowest product found in r²SCAN+rVV10. The barrier to that one wasn't calculated.", "r²SCAN+rVV10": -0.26, "HSE06-D3(BJ)": -0.26, "rev-vdW-DF2": -0.23, "RPBE": 0.22}, {"member": "amorphous Ta₂O₅ with 4.7 OH per nm²; Ta and O", "note": "A path with no barrier was found."}, {"member": "bare Cu₂O(111); Cu and O", "note": "A path with no barrier was found."}, {"member": "bare amorphous Al₂O₃; Al and O", "note": "A path with no barrier was found."}, {"member": "bare bixbyite Y₂O₃(111); Y and O", "note": "A path with no barrier was found."}, {"member": "bare monoclinic ZrO₂(001); Zr and O", "note": "A path with no barrier was found."}, {"member": "bare rutile GeO₂(110); Ge and O", "note": "A path with no barrier was found."}, {"member": "bare rutile SnO₂(110); Sn and O", "note": "A path with no barrier was found."}, {"member": "bare wurtzite ZnO(10-10); Zn and O", "note": "A path with no barrier was found."}, {"member": "bare α-Al₂O₃(1-102); Al and O", "note": "A path with no barrier was found."}, {"member": "bare β-Ga₂O₃(010); Ga and O", "note": "A path with no barrier was found."}, {"member": "fluorinated bixbyite In₂O₃(111), with 3.4 bridging F per nm²; In and O", "note": "A path with no barrier was found."}, {"member": "fluorinated bixbyite Y₂O₃(111), with 3.1 bridging F per nm²; Y and O", "note": "A path with no barrier was found."}, {"member": "fluorinated monoclinic ZrO₂(-111), with 18.0 F per nm²; Zr and O", "note": "Its own record lists a doubt. Its path starts after some of the surface's atoms have changed their bonds, whose barrier wasn't calculated.", "r²SCAN+rVV10": 0.55, "HSE06-D3(BJ)": 0.63, "rev-vdW-DF2": 0.65, "RPBE": 1.39}, {"member": "fluorinated monoclinic ZrO₂(001), with 7.5 bridging F per nm²; Zr and O", "note": "A path with no barrier was found."}, {"member": "fluorinated wurtzite ZnO(10-10), with 11.9 F per nm²; Zn and O", "note": "A path with no barrier was found."}, {"member": "fluorinated β-Ga₂O₃(010), with 2.9 terminal F and 8.7 bridging F per nm²; Ga and O", "note": "Its own record lists a doubt.", "r²SCAN+rVV10": -0.3, "HSE06-D3(BJ)": -0.17, "rev-vdW-DF2": -0.18, "RPBE": 0.51}, {"member": "hydroxylated bixbyite In₂O₃(111), with 3.4 bridging OH per nm²; In and O", "note": "A path with no barrier was found."}, {"member": "hydroxylated hexagonal La₂O₃(0001), with 10.0 OH per nm²; La and O", "note": "A path with no barrier was found."}, {"member": "hydroxylated monoclinic ZrO₂(-111), with 2.3 terminal OH, 2.3 bridging OH and 2.3 H₂O per nm²; Zr and O", "r²SCAN+rVV10": -0.36, "HSE06-D3(BJ)": -0.39, "rev-vdW-DF2": -0.29, "RPBE": 0.25}, {"member": "hydroxylated monoclinic ZrO₂(-111), with 4.5 bridging OH per nm²; Zr and O", "note": "A path with no barrier was found."}, {"member": "hydroxylated monoclinic ZrO₂(001), with 7.5 bridging OH per nm²; Zr and O", "note": "A path with no barrier was found."}, {"member": "hydroxylated α-Al₂O₃(1-102), with 4.1 terminal OH and 4.1 bridging OH per nm²; Al and O", "note": "A path with no barrier was found."}, {"member": "hydroxylated β-Ga₂O₃(010), with 5.8 terminal OH and 5.8 bridging OH per nm²; Ga and O", "note": "A path with no barrier was found."}], "agreement": {"margin": 0.03, "all methods but RPBE": {"on_each_member's_sign": {"agree": 4, "disagree": 0}, "on_each_pair's_order": {"agree": 5, "disagree": 1}}, "all methods": {"on_each_member's_sign": {"agree": 1, "disagree": 3}, "on_each_pair's_order": {"agree": 4, "disagree": 1, "too_close_to_tell": 1}}, "HSE06-D3(BJ) against r²SCAN+rVV10": {"on_each_member's_sign": {"agree": 4, "disagree": 0}, "on_each_pair's_order": {"agree": 5, "disagree": 1}, "mean_difference": 0.045, "mean_absolute_difference_as_percent_of_the_mean_size": 16.3, "mean_absolute_difference_in_changes_between_members_as_percent_of_their_mean_size": 20.2}, "rev-vdW-DF2 against r²SCAN+rVV10": {"on_each_member's_sign": {"agree": 4, "disagree": 0}, "on_each_pair's_order": {"agree": 5, "disagree": 1}, "mean_difference": 0.08, "mean_absolute_difference_as_percent_of_the_mean_size": 21.8, "mean_absolute_difference_in_changes_between_members_as_percent_of_their_mean_size": 10.8}, "RPBE against r²SCAN+rVV10": {"on_each_member's_sign": {"agree": 1, "disagree": 3}, "on_each_pair's_order": {"agree": 4, "disagree": 1, "too_close_to_tell": 1}, "mean_difference": 0.685, "mean_absolute_difference_as_percent_of_the_mean_size": 186.4, "mean_absolute_difference_in_changes_between_members_as_percent_of_their_mean_size": 46.2}}}, {"quantity": "the adsorption energy, in eV", "methods_and_checks": ["Plane-wave PAW DFT on slabs in VASP 6.6.1, with no zero-point terms. A learned potential proposed the structures, r²SCAN+rVV10 converged them, and any other method is a single point on those. This sort of step hasn't been checked against measurements. Where 17 saddles from the same search were set against experiments, mostly for small molecules on silicon and metals, r²SCAN+rVV10's energy from the gas was off by 0.38 eV on average (70% of their mean size), and too low in 16. These checks, and any counts of repeated searches, are from calculations in our DFT code, another code. The quickest 26 of 28 steps that were searched afresh in both codes had the same sort of outcome, though in one a search found only a part of the path. Their r²SCAN+rVV10 barriers and other energies differed by a mean 0.018 eV (under 2%), and by at most 0.05 eV but for two reaction energies (0.13 and 0.28 eV), whose searches probably found different products. The other 2 weren't compared. RPBE has no dispersion term, so can put a state that dispersion binds, as it does a large adsorbed molecule, far too high. The methods' agreement is therefore also counted without it."], "members": [{"member": "amorphous Al₂O₃ with 7.2 F per nm²; Al and O", "note": "Its own record lists a doubt. Its path also pulls a cation from its site.", "r²SCAN+rVV10": -0.64, "HSE06-D3(BJ)": -0.68, "rev-vdW-DF2": -0.61, "RPBE": -0.23}, {"member": "amorphous Ta₂O₅ with 4.7 OH per nm²; Ta and O", "note": "Its own record lists a doubt.", "r²SCAN+rVV10": -0.44, "HSE06-D3(BJ)": -0.52, "rev-vdW-DF2": -0.4, "RPBE": 0.08}, {"member": "bare amorphous Al₂O₃; Al and O", "note": "Its own record lists a doubt.", "r²SCAN+rVV10": -0.59, "HSE06-D3(BJ)": -0.63, "rev-vdW-DF2": -0.55, "RPBE": 0.05}, {"member": "fluorinated monoclinic ZrO₂(-111), with 18.0 F per nm²; Zr and O", "note": "Its own record lists a doubt. Its path starts after some of the surface's atoms have changed their bonds, whose barrier wasn't calculated.", "r²SCAN+rVV10": -0.36, "HSE06-D3(BJ)": -0.4, "rev-vdW-DF2": -0.29, "RPBE": 0.25}, {"member": "fluorinated wurtzite ZnO(10-10), with 11.9 F per nm²; Zn and O", "note": "Its own record lists a doubt.", "r²SCAN+rVV10": -0.47, "HSE06-D3(BJ)": -0.38, "rev-vdW-DF2": -0.32, "RPBE": 0.31}, {"member": "fluorinated β-Ga₂O₃(010), with 2.9 terminal F and 8.7 bridging F per nm²; Ga and O", "note": "Its own record lists a doubt.", "r²SCAN+rVV10": -1.08, "HSE06-D3(BJ)": -1.02, "rev-vdW-DF2": -0.94, "RPBE": -0.42}, {"member": "hydroxylated monoclinic ZrO₂(-111), with 2.3 terminal OH, 2.3 bridging OH and 2.3 H₂O per nm²; Zr and O", "r²SCAN+rVV10": -0.43, "HSE06-D3(BJ)": -0.47, "rev-vdW-DF2": -0.37, "RPBE": 0.14}, {"member": "hydroxylated β-Ga₂O₃(010), with 5.8 terminal OH and 5.8 bridging OH per nm²; Ga and O", "r²SCAN+rVV10": -0.44, "HSE06-D3(BJ)": -0.4, "rev-vdW-DF2": -0.36, "RPBE": 0.23}], "agreement": {"margin": 0.03, "all methods but RPBE": {"on_each_member's_sign": {"agree": 8, "disagree": 0}, "on_each_pair's_order": {"agree": 20, "disagree": 1, "too_close_to_tell": 7}}, "all methods": {"on_each_member's_sign": {"agree": 2, "disagree": 6}, "on_each_pair's_order": {"agree": 19, "disagree": 2, "too_close_to_tell": 7}}, "HSE06-D3(BJ) against r²SCAN+rVV10": {"on_each_member's_sign": {"agree": 8, "disagree": 0}, "on_each_pair's_order": {"agree": 20, "disagree": 1, "too_close_to_tell": 7}, "mean_difference": -0.00625, "mean_absolute_difference_as_percent_of_the_mean_size": 9.7, "mean_absolute_difference_in_changes_between_members_as_percent_of_their_mean_size": 29.4}, "rev-vdW-DF2 against r²SCAN+rVV10": {"on_each_member's_sign": {"agree": 8, "disagree": 0}, "on_each_pair's_order": {"agree": 21, "disagree": 1, "too_close_to_tell": 6}, "mean_difference": 0.0763, "mean_absolute_difference_as_percent_of_the_mean_size": 13.7, "mean_absolute_difference_in_changes_between_members_as_percent_of_their_mean_size": 22.4}, "RPBE against r²SCAN+rVV10": {"on_each_member's_sign": {"agree": 2, "disagree": 6}, "on_each_pair's_order": {"agree": 19, "disagree": 2, "too_close_to_tell": 7}, "mean_difference": 0.608, "mean_absolute_difference_as_percent_of_the_mean_size": 109.2, "mean_absolute_difference_in_changes_between_members_as_percent_of_their_mean_size": 55.4}}}, {"quantity": "the reaction energy, in eV", "methods_and_checks": ["Plane-wave PAW DFT on slabs in VASP 6.6.1, with no zero-point terms. A learned potential proposed the structures, r²SCAN+rVV10 converged them, and any other method is a single point on those. This sort of step hasn't been checked against measurements. Where 17 saddles from the same search were set against experiments, mostly for small molecules on silicon and metals, r²SCAN+rVV10's energy from the gas was off by 0.38 eV on average (70% of their mean size), and too low in 16. These checks, and any counts of repeated searches, are from calculations in our DFT code, another code. The quickest 26 of 28 steps that were searched afresh in both codes had the same sort of outcome, though in one a search found only a part of the path. Their r²SCAN+rVV10 barriers and other energies differed by a mean 0.018 eV (under 2%), and by at most 0.05 eV but for two reaction energies (0.13 and 0.28 eV), whose searches probably found different products. The other 2 weren't compared. RPBE has no dispersion term, so can put a state that dispersion binds, as it does a large adsorbed molecule, far too high. The methods' agreement is therefore also counted without it."], "members": [{"member": "amorphous Al₂O₃ with 7.2 F per nm²; Al and O", "note": "Its own record lists a doubt. Its path also pulls a cation from its site. Its path ends as Br (on 1 Al) + H (on 1 O), with the surface's O56–Al89 and O78–Al89 parted. It's to the lowest product found, which is at another bond or site than the path. The path's own is -1.14 eV in r²SCAN+rVV10. The lowest product also has Al63–F102 and Al75–F101 formed, and Al75–O90 and Al84–F100 parted, which its energy includes. ", "r²SCAN+rVV10": -1.81, "HSE06-D3(BJ)": -1.83, "rev-vdW-DF2": -1.59, "RPBE": -1.12}, {"member": "amorphous Ta₂O₅ with 4.7 OH per nm²; Ta and O", "note": "Its own record lists a doubt. Its path ends as Br (held as an anion, with a Bader charge of -0.7, near the surface but with no covalent bond to it) + H (on 1 O).", "r²SCAN+rVV10": -1.01, "HSE06-D3(BJ)": -1.05, "rev-vdW-DF2": -0.91, "RPBE": -0.36}, {"member": "bare Cu₂O(111); Cu and O", "note": "Its own record lists a doubt. Its path ends as Br (on 1 Cu) + H (on 1 O), with the surface's Cu78–Cu90 formed, and Cu77–Cu84 parted.", "r²SCAN+rVV10": -2.07, "HSE06-D3(BJ)": -2.31, "rev-vdW-DF2": -1.85, "RPBE": -1.35}, {"member": "bare amorphous Al₂O₃; Al and O", "note": "Its own record lists a doubt. Its path ends as Br (on 1 Al) + H (on 1 O).", "r²SCAN+rVV10": -2.4, "HSE06-D3(BJ)": -2.44, "rev-vdW-DF2": -2.2, "RPBE": -1.88}, {"member": "bare bixbyite Y₂O₃(111); Y and O", "note": "Its path ends as Br (on 3 Y) + H (on 1 O).", "r²SCAN+rVV10": -3.65, "HSE06-D3(BJ)": -3.76, "rev-vdW-DF2": -3.34, "RPBE": -2.78}, {"member": "bare monoclinic ZrO₂(001); Zr and O", "note": "Its path ends as Br (on 2 Zr) + H (on 1 O). It's to the lowest product found, which is at another bond or site than the path. The path's own is -2.32 eV in r²SCAN+rVV10. The lowest product also has O68–Zr85 and Zr82–O93 formed, and Zr81–O93 parted, which its energy includes.", "r²SCAN+rVV10": -2.8, "HSE06-D3(BJ)": -2.99, "rev-vdW-DF2": -2.47, "RPBE": -1.66}, {"member": "bare rutile GeO₂(110); Ge and O", "note": "Its own record lists a doubt. Its path ends as Br (on 1 Ge) + H (on 1 O).", "r²SCAN+rVV10": -1.94, "HSE06-D3(BJ)": -1.98, "rev-vdW-DF2": -1.71, "RPBE": -0.98}, {"member": "bare rutile SnO₂(110); Sn and O", "note": "Its own record lists a doubt. Its path ends as Br (on 1 Sn) + H (on 1 O).", "r²SCAN+rVV10": -2.62, "HSE06-D3(BJ)": -2.7, "rev-vdW-DF2": -2.3, "RPBE": -1.64}, {"member": "bare wurtzite ZnO(10-10); Zn and O", "note": "Its path ends as Br (on 1 Zn) + H (on 1 O). It's to the lowest product found, which is at another bond or site than the path. The path's own is -2.29 eV in r²SCAN+rVV10.", "r²SCAN+rVV10": -2.45, "HSE06-D3(BJ)": -2.52, "rev-vdW-DF2": -2.21, "RPBE": -1.83}, {"member": "bare α-Al₂O₃(1-102); Al and O", "note": "Its path ends as Br (on 1 Al) + H (on 1 O).", "r²SCAN+rVV10": -2.05, "HSE06-D3(BJ)": -2.14, "rev-vdW-DF2": -1.9, "RPBE": -1.42}, {"member": "bare β-Ga₂O₃(010); Ga and O", "note": "Its path ends as Br (on 2 Ga) + H (on 1 O). It's to the lowest product found, which is at another bond or site than the path. The path's own is -2.85 eV in r²SCAN+rVV10.", "r²SCAN+rVV10": -2.95, "HSE06-D3(BJ)": -2.97, "rev-vdW-DF2": -2.63, "RPBE": -2.05}, {"member": "fluorinated bixbyite In₂O₃(111), with 3.4 bridging F per nm²; In and O", "note": "Its path ends as Br (on 3 In) + H (on 1 O).", "r²SCAN+rVV10": -2.02, "HSE06-D3(BJ)": -2.05, "rev-vdW-DF2": -1.78, "RPBE": -1.16}, {"member": "fluorinated bixbyite Y₂O₃(111), with 3.1 bridging F per nm²; Y and O", "note": "Its path ends as Br (on 3 Y) + H (on 1 O).", "r²SCAN+rVV10": -2.86, "HSE06-D3(BJ)": -3.0, "rev-vdW-DF2": -2.6, "RPBE": -2.08}, {"member": "fluorinated monoclinic ZrO₂(-111), with 18.0 F per nm²; Zr and O", "note": "Its own record lists a doubt. Its path starts after some of the surface's atoms have changed their bonds, whose barrier wasn't calculated. Its path ends as Br (on 1 Zr) + H (on 1 O), with the surface's Zr104–F129 and Zr108–F131 formed, and O90–Zr108 and Zr106–F124 parted.", "r²SCAN+rVV10": 0.45, "HSE06-D3(BJ)": 0.49, "rev-vdW-DF2": 0.61, "RPBE": 1.46}, {"member": "fluorinated monoclinic ZrO₂(001), with 7.5 bridging F per nm²; Zr and O", "note": "Its path ends as Br (on 1 Zr) + H (on 1 O).", "r²SCAN+rVV10": -1.33, "HSE06-D3(BJ)": -1.42, "rev-vdW-DF2": -1.12, "RPBE": -0.47}, {"member": "fluorinated wurtzite ZnO(10-10), with 11.9 F per nm²; Zn and O", "note": "Its own record lists a doubt. Its path ends as Br (on 2 Zn) + H (on 1 O), with the surface's O125–Zn136 formed, and F108–Zn132 and O117–Zn133 parted. It's to the lowest product found, which is at another bond or site than the path. The path's own is -1.29 eV in r²SCAN+rVV10. The lowest product also has Zn109–F144 and Zn113–F144 formed, and Zn133–F144 parted, which its energy includes.", "r²SCAN+rVV10": -1.73, "HSE06-D3(BJ)": -1.58, "rev-vdW-DF2": -1.34, "RPBE": -0.56}, {"member": "fluorinated β-Ga₂O₃(010), with 2.9 terminal F and 8.7 bridging F per nm²; Ga and O", "note": "Its own record lists a doubt. Its path ends as Br (on 1 Ga) + H (on 1 O). It's to the lowest product found, which is at another bond or site than the path. The path's own is -0.85 eV in r²SCAN+rVV10.", "r²SCAN+rVV10": -1.2, "HSE06-D3(BJ)": -1.17, "rev-vdW-DF2": -1.02, "RPBE": -0.45}, {"member": "hydroxylated bixbyite In₂O₃(111), with 3.4 bridging OH per nm²; In and O", "note": "Its path ends as Br (held as an anion, with a Bader charge of -0.7, near the surface but with no covalent bond to it) + H (on 1 O). It's to the lowest product found, which is at another bond or site than the path. The path's own is -1.90 eV in r²SCAN+rVV10.", "r²SCAN+rVV10": -2.16, "HSE06-D3(BJ)": -2.27, "rev-vdW-DF2": -1.86, "RPBE": -1.28}, {"member": "hydroxylated hexagonal La₂O₃(0001), with 10.0 OH per nm²; La and O", "note": "Its own record lists a doubt. Its path ends as Br (on 2 La) + H (on 1 OH). It's to the lowest product found, which is at another bond or site than the path. The path's own is -1.80 eV in r²SCAN+rVV10. The lowest product also has La55–O82, O65–La77 and La75–O91 parted, which its energy includes.", "HSE06-D3(BJ)": -2.5, "rev-vdW-DF2": -2.12, "RPBE": -1.55}, {"member": "hydroxylated monoclinic ZrO₂(-111), with 2.3 terminal OH, 2.3 bridging OH and 2.3 H₂O per nm²; Zr and O", "note": "Its path ends as Br (on 1 Zr) + H (on 1 O). It's to the lowest product found. The path's own is -1.66 eV in r²SCAN+rVV10.", "r²SCAN+rVV10": -1.71, "HSE06-D3(BJ)": -1.89, "rev-vdW-DF2": -1.46, "RPBE": -0.82}, {"member": "hydroxylated monoclinic ZrO₂(-111), with 4.5 bridging OH per nm²; Zr and O", "note": "Its own record lists a doubt. Its path ends as Br (on 1 Zr) + H (on 1 O).", "r²SCAN+rVV10": -1.69, "HSE06-D3(BJ)": -1.86, "rev-vdW-DF2": -1.47, "RPBE": -0.84}, {"member": "hydroxylated monoclinic ZrO₂(001), with 7.5 bridging OH per nm²; Zr and O", "note": "Its path ends as Br (on 1 Zr) + H (on 1 O).", "r²SCAN+rVV10": -1.61, "HSE06-D3(BJ)": -1.71, "rev-vdW-DF2": -1.4, "RPBE": -0.68}, {"member": "hydroxylated α-Al₂O₃(1-102), with 4.1 terminal OH and 4.1 bridging OH per nm²; Al and O", "note": "Its path ends as Br (on 1 Al) + H (on 1 O).", "r²SCAN+rVV10": -1.78, "HSE06-D3(BJ)": -1.84, "rev-vdW-DF2": -1.63, "RPBE": -0.92}, {"member": "hydroxylated β-Ga₂O₃(010), with 5.8 terminal OH and 5.8 bridging OH per nm²; Ga and O", "note": "Its path ends as Br (on 1 Ga) + H (on 1 OH). It's to the lowest product found, which is at another bond or site than the path. The path's own is -1.29 eV in r²SCAN+rVV10.", "r²SCAN+rVV10": -1.45, "HSE06-D3(BJ)": -1.43, "rev-vdW-DF2": -1.25, "RPBE": -0.5}]}]}